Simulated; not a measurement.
{"formula": "Mn2(PO4)(P2O7)", "space_group": "P-1", "property": "electronic permittivity and Born charges", "method": {"name": "HSE06 perturbation theory, with the ions held, on the structure from r²SCAN+U (U = 1.7 eV on Mn), in its magnetic order", "program": "dft", "known_error": "In our tests of HSE06 on 15 magnetic insulators, beside four in which it gave no value or didn't finish, the electronic permittivity was typically 6% from the measured one, and no crystal's mean error was much over 10%, except in two compounds of Eu, whose values were 20 and 51% too high."}, "notes": ["The indices and the reflectance, at normal incidence, hold well below the gap and above the vibrations, and the polarisability is by Clausius and Mossotti's relation. A single permittivity is a mean over directions, and the single index and the reflectance follow from the mean electronic permittivity. The principal indices are listed lowest first, and the birefringence is their spread.", "Tensors have x along a and y in the plane of a and b, and a Born tensor is that of the atom at its site's listed position, with a row for each direction of the field. An element's sites are numbered in the structure's order.", "The structure's stability wasn't tested in HSE06.", "The remaining notes are on the crystal's structure and ground state.", "In our tests on oxides, the gap in r²SCAN with a U missed measured ones by 0.5 eV on average, and was about as often too wide as too narrow.", "r²SCAN+U can choose the wrong magnetic order, or give one to a crystal that really has none.", "With a U, an order of the d orbitals can distort a crystal far more than it really does."], "caution": "Some of these results are doubtful; see the notes after them.", "structure": {"cell": {"a": 7.084, "b": 7.151, "c": 8.616, "alpha": 72.28, "beta": 71.58, "gamma": 71.38}, "sites": [["Mn", "2i", 0.1134, 0.1412, 0.0357], ["Mn", "2i", 0.3671, 0.3787, 0.4613], ["P", "2i", 0.0447, 0.4657, 0.2436], ["P", "2i", 0.3196, 0.9407, 0.7129], ["P", "2i", 0.4622, 0.8392, 0.2101], ["O", "2i", 0.0374, 0.6337, 0.0823], ["O", "2i", 0.0543, 0.2589, 0.2103], ["O", "2i", 0.1384, 0.5045, 0.6102], ["O", "2i", 0.1378, 0.9696, 0.8734], ["O", "2i", 0.2444, 0.4529, 0.2817], ["O", "2i", 0.262, 0.8957, 0.1593], ["O", "2i", 0.2778, 0.1071, 0.5652], ["O", "2i", 0.3507, 0.2302, 0.9287], ["O", "2i", 0.3803, 0.7275, 0.6903], ["O", "2i", 0.4618, 0.68, 0.3745], ["O", "2i", 0.492, 0.0383, 0.2332]], "relaxed_in": "r²SCAN+U (U = 1.7 eV on Mn)", "starting_structure": "a calculated one from the Materials Project"}, "values": {"electronic_permittivity": 3.65, "refractive_index": 1.91, "principal_refractive_indices": [1.785, 1.955, 1.989], "birefringence": 0.204, "reflectance_below_the_gap": 0.098, "electronic_polarisability_Å3_per_formula_unit": 21.4, "electronic_permittivity_tensor": [[3.52, -0.25, 0.19], [-0.25, 3.68, 0.23], [0.19, 0.23, 3.77]], "born_charges_e": [{"site": "Mn1", "mean": 4.19, "tensor": [[4.49, -0.41, 0.44], [0.03, 4.5, 0.02], [0.2, -0.45, 3.58]]}, {"site": "Mn2", "mean": 3.86, "tensor": [[3.53, -0.27, 0.42], [-0.77, 3.54, 0.48], [-0.04, 0.27, 4.5]]}, {"site": "P1", "mean": 4.91, "tensor": [[4.36, -0.21, 0.62], [0.06, 5.49, -0.62], [1.26, 1.08, 4.87]]}, {"site": "P2", "mean": 3.84, "tensor": [[3.17, -1.06, -0.91], [0.03, 3.97, 0.22], [-0.39, 1.06, 4.37]]}, {"site": "P3", "mean": 4.29, "tensor": [[4.96, -0.61, -0.3], [-1.39, 3.4, -0.53], [0.58, 0.01, 4.52]]}, {"site": "O1", "mean": -2.03, "tensor": [[-1.09, 0.91, -1.02], [0.47, -2.57, 1.77], [-0.44, 1.34, -2.44]]}, {"site": "O2", "mean": -1.84, "tensor": [[-1.05, -0.47, -0.28], [-0.85, -3.01, -0.75], [-0.73, -1.55, -1.46]]}, {"site": "O3", "mean": -2.12, "tensor": [[-1.59, 0.43, 0.7], [0.88, -1.91, -1.13], [1.14, -1.15, -2.85]]}, {"site": "O4", "mean": -2.18, "tensor": [[-2.31, -0.18, 1.03], [-0.69, -1.82, -0.8], [0.75, -0.92, -2.41]]}, {"site": "O5", "mean": -2.16, "tensor": [[-3.22, 0.08, -1.22], [0.34, -1.18, 0.3], [-1.93, 0, -2.07]]}, {"site": "O6", "mean": -1.99, "tensor": [[-2.87, 1.11, -0.88], [1.46, -1.68, 0.75], [-1.04, 0.7, -1.41]]}, {"site": "O7", "mean": -1.6, "tensor": [[-0.97, 0.14, 0.1], [-0.12, -1.85, 0.62], [0.16, 0.52, -1.96]]}, {"site": "O8", "mean": -1.73, "tensor": [[-2.37, 0.47, 1.34], [0.58, -0.95, -0.41], [1.03, -0.32, -1.89]]}, {"site": "O9", "mean": -1.77, "tensor": [[-1.16, 0.76, 0.54], [0.47, -2.71, -0.71], [0.43, -1.03, -1.44]]}, {"site": "O10", "mean": -1.98, "tensor": [[-1.66, -0.17, -0.41], [0.11, -1.65, 0.94], [-0.49, 0.87, -2.63]]}, {"site": "O11", "mean": -1.7, "tensor": [[-2.23, -0.52, -0.18], [-0.62, -1.58, -0.14], [-0.5, -0.42, -1.27]]}]}, "ground_state": {"method": "r²SCAN+U", "program": "dft", "energy_above_hull_meV_per_atom": 40, "magnetic_order": "ferromagnetic"}, "notes_on_the_results": {"notes": ["Where the gap without exact exchange is narrow or closed, as it is here, HSE06's electronic permittivity can be far off.", "The remaining notes are on the crystal's structure and ground state.", "The crystal's relaxation began in space group C2/c with 32 atoms in the primitive cell, and didn't keep that symmetry.", "The gap depends on the magnetic order: on the k-points of the final runs in r²SCAN+U, an order with opposed spins at +5.8 meV per Mn has a gap about 0.5 eV wider than the given order's."]}, "run_times": {"this_property": ["HSE06 single point (32 atoms, 3×3×3 k-mesh, spin-polarised): 14 min on 16 vCPUs (Intel Xeon).", "HSE06 DFPT permittivity and Born charges with their ground state (32 atoms, 3×3×3 k-mesh, further k-points of its own for the field's response, spin-polarised): 30 min on 32 vCPUs (Intel Xeon).", "Together these used 20 vCPU-hours."]}}